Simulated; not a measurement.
{"formula": "LaZnGaAl2", "space_group": "I-4m2", "property": "orbital make-up of the electronic states", "method": {"name": "r²SCAN, with Löwdin's projections of the states", "program": "our DFT code", "known_error": "In our tests on 61 crystals, our DFT code and VASP agreed within 0.05 eV on a centre and 1 point on a share nine times in ten, but another choice of orbitals often changes a share by 10 to 60% of itself, and typically moves a centre by 0.1 eV, or by 0.3 for an early metal's d and 0.7 for a metal's p."}, "notes": ["Our DFT code projects the states on free atoms' orbitals, made orthogonal by Löwdin's method, and our own script averages over energy, so counts and shares are approximate.", "A shell's centre is the mean energy of the middle 80% of its filled states, over all its element's atoms, and its marks are the means around their 10% and 90% points. Its count includes its share of the bonds, so a formally empty shell has one too.", "In our tests against measurement (in arXiv:1505.05245 and arXiv:2007.11150), r²SCAN put the d states of Zn and Cd 1.6 to 3.2 eV too high.", "Energies are from the Fermi level, and states are counted down to −12 eV, or −17 for La 5d, Zn 3d, Ga 4s, Ga 4p and Al 3p. A shell may have gaps between its marks, so its centre is a mean and needn't be a level. Weight in a distant band can pull a mark far out, and the centre too.", "Densities of states are of both spins, and are converged to about 5%, except beside narrow peaks and in dips. Those at the Fermi level are averaged over about 0.1 eV, so beside a steep edge they take in its tail.", "The rest of the states lies in shells that aren't named, such as most elements' outer s, or in no orbital, as between the atoms. Most metals' empty p shells aren't projected on, so their neighbours' counts and shares take in part of that weight.", "The d shell of La is wide enough to take in part of the neighbours' states, so its weight in the filled states and at the Fermi level can be too high.", "The f shell of La is empty in the free atom, so its count is mixed in from other states, and its weight in the filled states and at the Fermi level depends much on the projection."], "values": {"filled_shells": {"La 5d": {"electrons_per_atom": 2.3, "centre_eV": -2.49, "lower_mark_eV": -6.7, "upper_mark_eV": -0.7}, "La 4f": {"electrons_per_atom": 0.2, "centre_eV": -1.51, "lower_mark_eV": -4.5, "upper_mark_eV": -0.2}, "Zn 3d": {"electrons_per_atom": 9.9, "centre_eV": -7.83, "lower_mark_eV": -8.1, "upper_mark_eV": -7.6}, "Ga 4s": {"electrons_per_atom": 1.1, "centre_eV": -7.11, "lower_mark_eV": -9.4, "upper_mark_eV": -2.9}, "Ga 4p": {"electrons_per_atom": 2.4, "centre_eV": -3.47, "lower_mark_eV": -7.3, "upper_mark_eV": -1.1}, "Al 3p": {"electrons_per_atom": 2.3, "centre_eV": -3.17, "lower_mark_eV": -7.5, "upper_mark_eV": -1.0}}, "states_at_the_fermi_level_per_eV_per_atom": 0.22, "mean_states_per_eV_per_atom_in_ranges_from_the_fermi_level": {"−1.5 to 0 eV": 0.32, "−0.3 to 0 eV": 0.22, "0 to 0.3 eV": 0.24, "0 to 1.5 eV": 0.56}, "shares_at_the_fermi_level_percent": {"Al 3p": 32, "La 5d": 24, "Ga 4p": 11, "La 4f": 10, "Ga 4s": 5, "Zn 3d": 1, "the rest": 17}, "states_at_the_fermi_level_per_eV_per_atom_of_its_element": {"La 5d": 0.27, "La 4f": 0.1, "Zn 3d": 0.007, "Ga 4s": 0.056, "Ga 4p": 0.12, "Al 3p": 0.18}}, "structure": {"cell": {"a": 4.392, "c": 10.587}, "sites": [["La", "2a", 0, 0, 0], ["Zn", "2c", 0, 0.5, 0.25], ["Ga", "2d", 0, 0.5, 0.75], ["Al", "4e", 0, 0, 0.379]], "relaxed_in": "r²SCAN", "starting_structure": "a calculated one from the Open Quantum Materials Database"}, "ground_state": {"method": "r²SCAN", "program": "our DFT code", "energy_above_hull_meV_per_atom": 49, "magnetic_order": "none"}, "notes_on_the_results": {"notes": ["Within 1.5 eV of the Fermi level the density of states, per eV and atom and averaged over about 0.1 eV, is highest (0.98) at the upper end of that range. Within 1.5 eV of the Fermi level it is lowest (0.20) at +0.05 eV."]}, "run_times": {"this_property": ["Our DFT code, r²SCAN single point with density of states (5 atoms, 9×9×9 k-mesh, 16×16×16 k-mesh for the density of states): 46 s on 4 vCPUs (AMD EPYC)."]}}